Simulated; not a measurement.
{"formula": "CsMgPdCl6", "space_group": "C2", "property": "orbital make-up of the electronic states", "method": {"name": "r²SCAN+rVV10, with Löwdin's projections of the states", "program": "our DFT code", "known_error": "In our tests on 61 crystals, our DFT code and VASP agreed within 0.05 eV on a centre and 1 point on a share nine times in ten, but another choice of orbitals often changes a share by 10 to 60% of itself, and typically moves a centre by 0.1 eV, or by 0.3 for an early metal's d and 0.7 for a metal's p."}, "notes": ["Our DFT code projects the states on free atoms' orbitals, made orthogonal by Löwdin's method, and our own script averages over energy, so counts and shares are approximate.", "A shell's centre is the mean energy of the middle 80% of its filled states, over all its element's atoms, and its marks are the means around their 10% and 90% points. Its count includes its share of the bonds, so a formally empty shell has one too.", "Energies are from the valence-band top, and states are counted down to −12 eV, or −17 for Cs 5p and Cl 3p. A shell may have gaps between its marks, so its centre is a mean and needn't be a level. Weight in a distant band can pull a mark far out, and the centre too.", "The shares of the highest filled and the lowest empty state are means over any states that are degenerate with them. Those within 0.3 eV can differ, since a flatter band nearby can outweigh that state.", "The rest of the states lies in shells that aren't named, such as most elements' outer s, or in no orbital, as between the atoms. Most metals' empty p shells aren't projected on, so their neighbours' counts and shares take in part of that weight.", "The empty d shell of Cs isn't projected on, so the other atoms' shares take in part of that weight.", "These states are calculated without spin–orbit coupling, which would split Cs 5p.", "The remaining notes are on the crystal's structure and ground state.", "Without a U, the gap in r²SCAN+rVV10 of a compound with moments on an open d shell can be several times too narrow.", "r²SCAN+rVV10 can choose the wrong magnetic order, or give one to a crystal that really has none."], "caution": "The crystal's structure or ground state is in some doubt; see the notes after the results.", "values": {"filled_shells": {"Cs 5p": {"electrons_per_atom": 6.0, "centre_eV": -7.2, "lower_mark_eV": -7.3, "upper_mark_eV": -6.8}, "Pd 4d": {"electrons_per_atom": 8.4, "centre_eV": -3.33, "lower_mark_eV": -5.2, "upper_mark_eV": -1.1}, "Cl 3p": {"electrons_per_atom": 5.5, "centre_eV": -2.6, "lower_mark_eV": -4.6, "upper_mark_eV": -1.3}}, "shares_within_0.3_eV_of_the_valence_band_top_percent": {"Cl 3p": 64, "Pd 4d": 33, "the rest": 3}, "shares_within_0.3_eV_of_the_conduction_band_bottom_percent": {"Cl 3p": 53, "Pd 4d": 42, "the rest": 5}, "shares_of_the_highest_filled_state_percent": {"Cl 3p": 65, "Pd 4d": 32, "the rest": 3}, "shares_of_the_lowest_empty_state_percent": {"Cl 3p": 56, "Pd 4d": 38, "the rest": 6}, "other_spins_edge_below_the_valence_band_top_eV": 0.98, "other_spins_edge_above_the_conduction_band_bottom_eV": 0.18, "top_and_bottom_have_opposite_spins": false}, "structure": {"cell": {"a": 6.449, "b": 10.669, "c": 7.86, "beta": 92.43}, "sites": [["Cs", "2a", 0, 0, 0], ["Mg", "2b", 0, 0.6646, 0.5], ["Pd", "2b", 0, 0.3224, 0.5], ["Cl", "4c", 0.1412, 0.4817, 0.6716], ["Cl", "4c", 0.1761, 0.171, 0.6682], ["Cl", "4c", 0.1875, 0.806, 0.6946]], "relaxed_in": "r²SCAN+rVV10", "starting_structure": "a calculated one from the Alexandria database"}, "ground_state": {"method": "r²SCAN+rVV10", "program": "our DFT code", "energy_above_hull_meV_per_atom": 77, "magnetic_order": "ferromagnetic", "kind_of_order_is_decided_in_this_method": false}, "notes_on_the_results": {"notes": ["The highest energy at which Cs 5p holds most of the states is −7.14 eV, and the next band begins 1.70 eV above that.", "The remaining notes are on the crystal's structure and ground state.", "The magnetic order is undecided, since the lowest states are too close to rank with confidence."]}, "run_times": {"this_property": ["Our DFT code, r²SCAN+rVV10 single point with density of states (9 atoms, 144 k-points, 700-point k-mesh for the density of states, spin-polarised): 1.8 min on 16 vCPUs (Intel Xeon)."]}}